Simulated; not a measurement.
{"formula": "BaGa12O19", "space_group": "P6_3mc", "property": "relaxed structure and formation energy", "method": {"name": "r²SCAN", "program": "dft", "known_error": "On oxides and halides in our tests, it missed measured formation enthalpies by 0.07 eV per atom and volumes by 1% on average. Its competing phases and elements may have used any of our builds. Put on one zero, their energies agreed within 0.13 meV per atom in nine of ten, but about one magnetic run in fifty ended in another state."}, "notes": ["A learned potential took the relaxation's first steps, and DFT finished it. No distortion of lower symmetry was looked for, except any that an order of spins or orbitals brings, so the crystal may be unstable against one.", "The hull is built from a list of measured and predicted phases of these elements, in the same method. Most of those were relaxed by a learned potential and then loosely by DFT, which in a few left the potential's cell as it was.", "A label such as Ga1 counts that element's sites, in the structure's order.", "The formation energy is relative to bcc Ba, α-Ga and O₂ molecules.", "Our list of phases has no other structure of this formula, so none was compared.", "The relaxed crystal is itself among the listed phases, one from the Materials Project.", "The gap in r²SCAN is typically 20 to 30% too narrow, by our tests."], "values": {"formation_energy_eV_per_atom": -2.173, "energy_above_hull_meV_per_atom": 0, "cohesive_energy_eV_per_atom": 4.99, "band_gap_eV": 3.0, "gap_is_direct": true, "least_direct_gap_eV": 3.0, "density_g_per_cm3": 6.31, "volume_Å3_per_atom": 10.5, "magnetic_order": "none", "dimensions_of_bonding": 3, "is_polar": true, "nearest_neighbours_Å": {"Ga–O": 1.84, "Ba–O": 2.84}, "neighbours": {"Ba": "12 O (3 at 2.84, 3 at 2.89 and 6 at 2.91 Å) [BaO₁₂ anticuboctahedron]", "Ga1": "5 O (3 at 1.84, 1 at 2.08 and 1 at 2.60 Å)", "Ga2 and Ga8": "6 O at 1.89 to 2.07 Å [GaO₆ octahedron, angles 81 to 98°]", "Ga3 and Ga6": "4 O at 1.87 to 1.89 Å [GaO₄ tetrahedron]", "Ga4, Ga5 and Ga7": "6 O at 1.90 to 2.10 Å [GaO₆ octahedron, uneven bonds, angles 79 to 100°]", "O1, O5 and O6": "4 Ga at 1.87 to 2.10 Å", "O2": "4 Ga (3 at 1.90 and 1 at 2.60 Å)", "O3 and O4": "4 Ga at 1.88 to 2.08 Å", "O7": "3 Ga (1 at 1.84, 1 at 2.05 and 1 at 2.08 Å) and 2 Ba at 2.91 Å", "O8 and O9": "3 Ga at 1.89 to 1.95 Å and 1 Ba at 2.84 to 2.89 Å"}, "shortest_distances_of_other_pairs_Å": {"Ga–Ga": 2.79, "Ba–Ga": 3.36}, "lowest_mixture_of_other_formulas": [{"formula": "Ga2O3", "space_group": "C2/m", "share_of_atoms": 0.625, "formation_energy_eV_per_atom": -2.087, "structure_is_from": "the Materials Project"}, {"formula": "BaGa4O7", "space_group": "P6_3/m", "share_of_atoms": 0.375, "formation_energy_eV_per_atom": -2.316, "structure_is_by_analogy": true}], "energy_above_that_mixture_meV_per_atom": 0}, "structure": {"cell": {"a": 5.808, "c": 23.004}, "sites": [["Ba", "2b", "1/3", "2/3", -0.0004], ["Ga", "2a", 0, 0, 0.0109], ["Ga", "2a", 0, 0, 0.2511], ["Ga", "2b", "1/3", "2/3", 0.2782], ["Ga", "2b", "1/3", "2/3", 0.4402], ["Ga", "2b", "1/3", "2/3", 0.5616], ["Ga", "2b", "1/3", "2/3", 0.7237], ["Ga", "6c", 0.1675, 0.8325, 0.8594], ["Ga", "6c", 0.169, 0.831, 0.143], ["O", "2a", 0, 0, 0.1011], ["O", "2a", 0, 0, 0.3977], ["O", "2b", "1/3", "2/3", 0.196], ["O", "2b", "1/3", "2/3", 0.8056], ["O", "6c", 0.1549, 0.8451, 0.6984], ["O", "6c", 0.1557, 0.8443, 0.3021], ["O", "6c", 0.182, 0.818, 0.502], ["O", "6c", 0.4972, 0.5028, 0.1029], ["O", "6c", 0.4977, 0.5023, 0.8991]], "relaxed_in": "r²SCAN", "before_relaxation": {"source": "a calculated one from the Materials Project", "space_group": "P6_3mc", "cell": {"a": 5.889, "c": 23.298}, "sites": [["Ba", "2b", "1/3", "2/3", 0], ["Ga", "2a", 0, 0, 0.0098], ["Ga", "2a", 0, 0, 0.2511], ["Ga", "2b", "1/3", "2/3", 0.2784], ["Ga", "2b", "1/3", "2/3", 0.4396], ["Ga", "2b", "1/3", "2/3", 0.5614], ["Ga", "2b", "1/3", "2/3", 0.7237], ["Ga", "6c", 0.1674, 0.8326, 0.8597], ["Ga", "6c", 0.1691, 0.8309, 0.1427], ["O", "2a", 0, 0, 0.1011], ["O", "2a", 0, 0, 0.3985], ["O", "2b", "1/3", "2/3", 0.196], ["O", "2b", "1/3", "2/3", 0.8056], ["O", "6c", 0.1548, 0.8452, 0.6984], ["O", "6c", 0.1556, 0.8444, 0.3025], ["O", "6c", 0.1821, 0.8179, 0.5016], ["O", "6c", 0.4966, 0.5034, 0.1024], ["O", "6c", 0.4969, 0.5031, 0.8994]]}}, "notes_on_the_results": {"notes": ["Through its 12 O, Ba shares faces with 6 Ga, edges with 9 Ga, and corners with 6 Ba. Through its 4 to 6 O, each Ga shares faces with 0 to 3 Ba and 0 to 1 Ga, edges with 0 to 3 Ba and 0 to 6 Ga, and corners with 6 to 12 Ga (Ga–O–Ga 118 to 143°).", "No moments survive from a start with parallel spins.", "The band gap is direct, at Γ."]}, "run_times": {"relaxation_and_ground_state": ["The learned potential PET-MAD, first guess at the structure, which DFT may not use (64 atoms): 16 s on 4 vCPUs (AMD EPYC).", "r²SCAN single point, 2 runs (64 atoms): 20 s (16 k-points, spin-polarised) and 37 s (98 k-points) on 16 vCPUs (AMD EPYC).", "r²SCAN relaxation (64 atoms, 16 k-points, 4 steps): 15 s on 16 vCPUs (AMD EPYC).", "r²SCAN single point with band energies, 2 runs (64 atoms, 16 k-points): 23 s (bands at 3 k-points) and 37 s (bands at 26 k-points) on 16 vCPUs (AMD EPYC).", "Together these used 36 vCPU-minutes."]}}